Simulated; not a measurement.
{"formula": "CoCrRuO6", "space_group": "P4_2nm", "property": "plasma frequency and Fermi velocity", "method": {"name": "r²SCAN+U (U = 2.3 eV on Co and 1 eV on Cr)", "program": "The DFT code and BoltzTraP2 26.3.1", "known_error": "In our tests on 28 metals, its plasma frequencies missed the measured ones by 13% in the median and were mostly too high, most of all in the magnets Fe and FeSn, at 1.7 and 2.6 times the measured."}, "notes": ["BoltzTraP2 interpolated the bands from 288 irreducible k-points. The sums over the Fermi surface are at 300 K, without spin–orbit coupling. The plasma frequency is Drude's, unscreened. All electrons are taken to have one mean free path λ, which isn't calculated. Correlations that make electrons heavier are left out.", "These figures depend on the U, and this method can leave a real Mott insulator metallic.", "These are the figures of the magnetic order that is given, and can change much with that order.", "The remaining notes are on the crystal's structure and ground state.", "r²SCAN+U can choose the wrong magnetic order, or give one to a crystal that really has none."], "caution": "Some of these results are doubtful; see the notes after them.", "structure": {"cell": {"a": 4.403, "c": 8.853}, "sites": [["Co", "2a", 0, 0, 0], ["Cr", "2a", 0, 0, 0.3336], ["Ru", "2a", 0, 0, 0.6655], ["O", "4c", 0.1961, 0.1961, 0.8365], ["O", "4c", 0.1969, 0.1969, 0.1645], ["O", "4c", 0.199, 0.199, 0.4972]], "relaxed_in": "r²SCAN+U (U = 2.3 eV on Co and 1 eV on Cr)", "starting_structure": "a calculated one from the Alexandria database"}, "values": {"plasma_frequency_eV": 0.55, "rms_fermi_velocity_1e5_m_per_s": 1.04, "resistivity_times_mean_free_path_1e-16_ohm_m2": 195, "lowest_plasma_frequency_eV": 0.37, "highest_plasma_frequency_eV": 0.62, "resistivity_times_mean_free_path_along_best_axis_1e-16_ohm_m2": 165, "resistivity_times_mean_free_path_along_worst_axis_1e-16_ohm_m2": 305, "spin_polarisation_of_current_percent": 75}, "ground_state": {"method": "r²SCAN+U", "program": "dft", "energy_above_hull_meV_per_atom": 53, "magnetic_order": "ferromagnetic", "kind_of_order_is_decided_in_this_method": false}, "notes_on_the_results": {"notes": ["The plasma frequency is 0.62 eV in the ab plane and 0.37 along c, with a root mean square of 0.55.", "The resistivity times λ is 165 × 10⁻¹⁶ Ω m² in the ab plane and 305 along c, with a harmonic mean of 195.", "The mean plasma frequency is 0.52 eV for the majority spin and 0.19 eV for the minority spin, which add in squares. In these sums the two spins have 0.07 and 0.03 states per eV and atom, with root-mean-square velocities of 1.16 and 0.67 × 10⁵ m/s. With one relaxation time, the current's spin polarisation is 75%, in favour of the majority spin.", "In this method it has few carriers, whose number rests on a slight overlap of the bands, so these figures are only rough.", "The remaining notes are on the crystal's structure and ground state.", "The magnetic order is undecided, since the lowest states are too close to rank with confidence.", "The crystal comes out as a metal with its U, which suits insulators: a U favours moments, and an order of charges or orbitals that would open a gap can be missed.", "The ground state leaves out spin–orbit coupling, which is strong on Ru, and can change or remove the moments, and with them the order and any gap."]}, "run_times": {"this_property": ["r²SCAN+U single point with band energies, 5 runs (18 atoms, 512 k-points, spin-polarised): from 24 s (bands at 56 k-points) to 67 s (bands at 126 k-points) on 16 vCPUs, summing to 3.7 min.", "BoltzTraP2, band interpolation and Boltzmann transport, 3 runs (18 atoms, 11 bands): from 3 s (126 irreducible k-points) to 4 s (56 irreducible k-points) on 4 vCPUs (AMD EPYC), summing to 10 s.", "Together these used 60 vCPU-minutes."]}}